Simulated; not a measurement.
{"formula": "Al2HfO5", "space_group": "Cmcm", "property": "effective masses", "method": {"name": "r²SCAN without spin–orbit coupling or phonons, as the bare bands' conductivity masses, averaged over each edge's carriers at 300 K", "program": "The DFT code and BoltzTraP2 26.3.1", "known_error": "In our tests against HSE06 with spin–orbit coupling, r²SCAN's mean masses were 8% off for the electrons of 12 semiconductors and 13% off for the holes of nine, which were mostly too light."}, "notes": ["A carrier's mass is the harmonic mean over directions.", "The distance to the next band is the least at one k-point, among the states within 0.1 eV of the edge.", "The remaining notes are on the crystal's structure and ground state.", "The gap in r²SCAN is typically 20 to 30% too narrow, by our tests."], "structure": {"cell": {"a": 3.634, "b": 9.515, "c": 10.216}, "sites": [["Al", "8f", 0, 0.1368, 0.0474], ["Hf", "4c", 0, 0.8119, 0.25], ["O", "4c", 0, 0.2224, 0.25], ["O", "8f", 0, 0.0403, 0.6127], ["O", "8f", 0, 0.3102, 0.5618]], "relaxed_in": "r²SCAN", "starting_structure": "a calculated one from the Materials Project"}, "values": {"electron_mass_mₑ": 1.0, "electron_masses_by_direction_mₑ": {"along a": 0.65, "along c": 1.1, "along b": 1.9}, "electron_density_of_states_mass_mₑ": 1.4, "effective_density_of_conduction_states_at_300_K_per_cm3": 4.1e+19, "conduction_bottom_at": "Γ", "distance_to_the_next_conduction_band_eV": 0.25, "hole_mass_mₑ": 1.3, "hole_masses_by_direction_mₑ": {"along c": 0.75, "along b": 1.6, "along a": 3.7}, "hole_density_of_states_mass_mₑ": 1.6, "effective_density_of_valence_states_at_300_K_per_cm3": 4.9e+19, "valence_top_at": "Γ", "distance_to_the_next_valence_band_eV": 0.2}, "ground_state": {"method": "r²SCAN", "program": "dft", "energy_above_hull_meV_per_atom": 96, "magnetic_order": "none"}, "run_times": {"this_property": ["r²SCAN single point with band energies, 5 runs (16 atoms, 80 k-points): from 7 s (bands at 68 k-points) to 16 s (bands at 320 k-points) on 16 vCPUs (AMD EPYC), summing to 59 s.", "r²SCAN single point with band energies (16 atoms, 80 k-points, bands at 29 k-points): 10 s on 4 vCPUs (AMD EPYC).", "BoltzTraP2, band interpolation and Boltzmann transport (16 atoms, 8 bands, 603 irreducible k-points): 28 s on 4 vCPUs (AMD EPYC).", "Together these used 18 vCPU-minutes."]}}